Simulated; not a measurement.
{"step": "AlH3(N(CH3)3)* → AlH2(N(CH3)3)* + H*", "covered_by": "CO*, 6 in the cell, or 6.6 a nm²", "face": "CoAl(110)", "about": "Part of a network of reactions for the thermal atomic layer deposition of CoAl on itself. The slab was cut from the crystal at rev-vdW-DF2's lattice (a = 2.839 Å), and is 6.2 Å thick, with its lowest 50% of atoms held and Al and Co outermost. It's the face that NiAl and RhAl have lowest in rev-vdW-DF2, and its surface energy is 5% above that of CoAl's own lowest, (210), at the middle of the film's range of chemical potentials. In rev-vdW-DF2's tests of this slab with Cl, CO and an adatom, a finer k-mesh than the energies' moved an energy of adsorption by up to 0.02 eV (0.8%), a wider cell (where the site was the same) by 0.006 eV (0.3%), and more held layers by 0.04 eV (1.9%), where the percentages are of those energies' mean size. The clean slab has no moment in rev-vdW-DF2, but r²SCAN+rVV10 has a magnetic state that is 41 meV an atom lower, which isn't used.", "method": "Plane-wave PAW DFT in our DFT code. rev-vdW-DF2 made the structures and vibrations, from starts that learned potentials proposed, and r²SCAN+rVV10, optB88-vdW and RPBE are single points on those structures. optB88-vdW is close kin to rev-vdW-DF2, so their agreement shows little. RPBE has no dispersion, so it binds large fragments too weakly, to the slab and to each other. A star marks what is adsorbed. Energies are electronic, with no zero-point energy unless they say so. PET-MAD ran with D3 dispersion. The slab is Al32Co32, with its lowest 32 atoms held, in a cell of 0.91 nm² by 25 Å, with a dipole correction. Its k-mesh is 2×2 shifted for structures and 3×3 shifted for energies, which are extrapolated from a Gaussian smearing of 0.2 eV. Each energy had a search for lower electronic states. rev-vdW-DF2's also tested for a magnet, and the other methods have spin only where it found one. In a bond or a structure the slab's atoms are marked (s) and the layer's (l), and z is from the slab's highest atom under the layer alone. Atoms count as bonded within 1.22 times the sum of their covalent radii plus 0.1 Å, and hollows of different stacking aren't told apart. Wavenumbers are with the slab held still, so by the reduced mass the stretch of a bond to one of its atoms is too low, by up to about half where that atom is much the lighter. The layer is held still too, so the stretch of a heavy atom's bond to one of its light atoms can be several times too low. The layer's copies are spectators, and whatever the equation names is added to them. Every structure has that same count, which stay whole on the slab but are arranged anew, and its energy is taken against the layer alone, as its own search arranged it, which needn't be the lowest way. What is added can squeeze the spectators into the rest of a small cell, which can cost more than on a wide face at this coverage. Only a metal atom that is added, bare or in a complex, may bond to spectators, and not if one of its ligands is their like. Any other bond to one counts as another species, and so as another step. Whether such a layer would form, or last at a process's temperature, isn't tested here. Each reactant and product is at its lowest found, in a cell of its own with the whole layer. But AlH3(N(CH3)3)* was sought by landing the free molecule, so a lower form may lie behind a barrier. A path may pass through such a form, and the values still count from the given one.", "the_layer_alone_in_rev-vdW-DF2": {"copies_by_their_bonds": {"C to 1 Co": 6}}, "search": "The learned potential PET-MAD began 18 scans and 40 guesses with the bonds half made, tried tops in 80 further arrangements of the spectators, and refined the lowest. DFT tried 3 of its lowest paths, and a lower one may exist. Moves between sites, of the spectators too, are taken to be faster than the step.", "known_errors": ["Against 15 barriers of small molecules on Ru, Rh, Ir and NiAl, derived from measurements (three are those of functionals that match molecular beams, one of them RPBE), the mean absolute error was 0.41 eV (46% of the mean size) in rev-vdW-DF2, 0.50 (55%) in r²SCAN+rVV10, 0.35 (39%) in optB88-vdW and 0.16 (18%) in RPBE. On average rev-vdW-DF2 put the 7 from the gas 0.56 eV (77%) too low, the 5 splittings on the surface 0.29 eV (31%) too low and the 3 recombinations 0.28 eV (22%) too high. In rev-vdW-DF2, 29 differences between them of over 0.2 eV (0.87 on average) were 58% off, and 86% had the right sign. So rev-vdW-DF2 missed our pass mark (0.2 eV and 25%, with differences under 50% off and 85% right in sign). RPBE met it. Trends between faces are barely tested. No measured case had a halogen, a precursor or a large ligand, or was on Mo or a silicide.", "In all 26 whole reactions that were checked against tabulated enthalpies (of metal halides, carbonyls and RuO₄), all four methods put the way from the gaseous precursor to the film too far uphill, by a mean 1.6 to 1.9 eV a molecule (47% to 57% of the mean size). Their spread doesn't show this error, and how it's shared among the steps is unknown.", "That check is of clean faces. Among spectators only two values were checked, water's binding among O on Ru and CO's barrier to burning among O on Rh (with 0.44 of a layer, against the measured 0.5), and the mean absolute error was 0.18 eV (20% of the mean size) in rev-vdW-DF2, 0.33 (37%) in r²SCAN+rVV10, 0.18 (21%) in optB88-vdW and 0.27 (30%) in RPBE. These are too few for a pass.", "A lower arrangement may exist. A fragment that is no step's reactant has seldom had such a start.", "Of 161 random states and tops on covered faces, a search twice as long from another seed found one lower by over 0.1 eV for 29 (18%), by 1.12 eV at most, and only a higher one for 25. It found one for 1 of the 2 that had none.", "In 14 random cases with no spin in the narrower cells, VASP's r²SCAN+rVV10 gave the saddles' heights over their two ends within 0.008 eV of this program's on average (1.0% of their mean size), and 0.04 eV at worst."], "outcome": "The top is a saddle that was converged on DFT's forces, with a negative curvature along its mode. DFT relaxations from its two sides gave the structures before and after it. Those could stop at 0.05 eV/Å, so either may be a shelf and no true minimum.", "top_above_the_reactants_eV": {"covered": {"rev-vdW-DF2": 0.96, "r²SCAN+rVV10": 1.03, "optB88-vdW": 0.95, "RPBE": 0.99, "range": "0.08 eV, 8% of their mean size (0.08 eV without RPBE)"}, "clean": {"rev-vdW-DF2": 0.04, "r²SCAN+rVV10": 0.05, "optB88-vdW": 0.05, "RPBE": 0.04}}, "top_above_the_free_molecule_eV": {"covered": {"rev-vdW-DF2": -2.01, "r²SCAN+rVV10": -2.52, "optB88-vdW": -1.96, "RPBE": -0.43, "range": "2.09 eV, 121% of their mean size (0.56 eV without RPBE)", "signs": "agree"}, "clean": {"rev-vdW-DF2": -3.4, "r²SCAN+rVV10": -3.87, "optB88-vdW": -3.24, "RPBE": -2.44}}, "rise_of_the_top_from_the_clean_face_eV": {"rev-vdW-DF2": 1.39, "r²SCAN+rVV10": 1.35, "optB88-vdW": 1.28, "RPBE": 2.01, "range": "0.73 eV, 48% of their mean size (0.11 eV without RPBE)", "signs": "agree"}, "entrance": "PET-MAD pressed the molecule through the layer onto the slab and lifted it off in several ways, and DFT relaxed only the highest point of the lowest one or two, with the height of its centre held and springs that keep its bonds from stretching far, which can raise it. A point whose layer then moved by over 0.8 Å is passed over, so the easiest way in may be lower. It lay 4.3 Å from the slab, and at -0.35 eV against the free molecule in rev-vdW-DF2. So no clear barrier over the gas was seen, but the potential may hide one further in. The layer moved by up to 0.3 Å in that relaxation, so a point further in may lie higher.", "rates": {"about": "By transition-state theory, at kT/h over the highest in free energy of the top and the two sides, with no tunnelling, diffusion or count of equivalent paths. Where two fragments meet, a constant is per site, and is to be multiplied by both coverages. The adsorbate's atoms vibrate harmonically on a rigid slab, with imaginary modes and those under 50 cm⁻¹ raised to that, which understates the entropy of what is loosely bound. They leave out the layer's own vibrations and the entropy of its arrangements. The products apart have no energy here, so no rise to them is counted.", "°C": [200, 300, 400], "forward": {"rev-vdW-DF2_zero_point_change_to_the_top_eV": -0.05, "rev-vdW-DF2_prefactor_over_the_top_at_300_°C_per_s": "3.3e+12", "log10_rate_constant_per_s": {"rev-vdW-DF2": [2.7, 4.5, 5.7], "r²SCAN+rVV10": [2.0, 3.9, 5.2], "optB88-vdW": [2.9, 4.6, 5.8], "RPBE": [2.5, 4.3, 5.5], "range": [0.9, 0.7, 0.6], "range_without_RPBE": [0.9, 0.7, 0.6]}}, "from_the_gas": {"about": "Of an ideal gas that is trapped at every collision, and then either leaves or takes this step, on 15 sites a nm². It assumes a free way to where the path begins, which may be a ready hole in the layer, so the real chance may be orders of magnitude lower.", "collisions_per_site_and_s_at_10_Pa": [8600.0, 7800.0, 7200.0], "log10_chance_per_collision_if_the_way_in_is_free": {"rev-vdW-DF2": [0.0, 0.0, 0.0], "r²SCAN+rVV10": [0.0, 0.0, 0.0], "optB88-vdW": [0.0, 0.0, 0.0], "RPBE": [-1.5, -2.1, -2.5], "range": [1.5, 2.1, 2.5], "range_without_RPBE": [0.0, 0.0, 0.0]}}}, "in_rev-vdW-DF2": {"apart": {"AlH3(N(CH3)3)*": "Al to 2 Al and 2 Co; H to 1 Co (×2); H to 1 Al", "H*": "H to 1 Co"}, "along_the_path": {"before": {"eV_against_the_top_on_the_structures_mesh": -0.94, "parting_Al1–H15_Å": 1.77, "bonded": "Al to 2 Al and 2 Co; H to 1 Co (×2); H to 1 Al"}, "top": {"eV_against_the_top_on_the_structures_mesh": 0.0, "parting_Al1–H15_Å": 3.5, "bonded": "Al to 2 Al and 1 Co; H to 1 Co (×2)"}, "after": {"eV_against_the_top_on_the_structures_mesh": -0.06, "parting_Al1–H15_Å": 3.58, "bonded": "Al to 2 Al and 1 Co; H to 1 Co (×2); Al to a spectator's O; Al to a spectator's C"}}, "at_the_top": {"bonds_to_the_slab_Å": {"Al1–Co(s)": [2.31], "Al1–Al(s)": [2.97, 2.98], "H15–Co(s)": [1.55], "H16–Co(s)": [1.56]}, "own_bonds_Å": {"Al1–N6": 2.03, "C2–N6": 1.49, "N6–C7": 1.5, "N6–C11": 1.49, "Al1–H16": 1.89, "Al1–H17": 1.59}, "bader_charge_e": 0.46, "bader_charges_e": {"Al1": 2.07, "C2": 0.28, "N6": -1.16, "C7": 0.25, "C11": 0.28}, "work_function_eV": {"the_layer_alone": 5.87, "with_it": 3.79}, "wavenumbers_cm-1": "26 66 70 89 127 177 223 240 277 295 298 358 411 415 492 520 535 539 569 687 800 844 966 979 1036 1078 1084 1219 1220 1227 1387 1392 1426 1429 1435 1437 1454 1457 1467 1647 1688 1886 2936 2943 2949 3012 3025 3030 3038 3061 3063", "to_the_nearest_spectators_Å": ["H14–O(l) 2.45", "Al1–O(l) 2.51", "H9–O(l) 2.64"], "structure_Å": "Al1 0.00 0.00 2.22; C2 0.52 -0.22 5.04; H3 -0.54 0.06 5.09; H4 0.59 -1.31 4.95; H5 1.05 0.12 5.94; N6 1.15 0.41 3.84; C7 1.08 1.89 3.98; H8 1.60 2.20 4.90; H9 0.02 2.21 4.03; H10 1.56 2.36 3.11; C11 2.57 -0.01 3.75; H12 3.11 0.30 4.66; H13 3.04 0.47 2.89; H14 2.63 -1.10 3.65; H15 3.00 1.46 1.14; H16 1.36 -0.91 1.28; H17 -1.41 0.26 2.90; Al(s) -1.87 -0.35 -0.06; Al(s) -0.21 1.95 -0.02; Co(s) 0.60 -0.38 0.02; Co(s) 2.23 1.94 -0.12; O(l) 4.09 -2.90 2.85; O(l) -0.48 -2.38 2.83; O(l) -1.15 4.28 2.88"}}, "doubts": ["Some of these results are doubtful; see the notes after them."], "notes_on_the_results": {"doubts": ["On PET-MAD 21 of 112 starts of AlH3(N(CH3)3)* on the clean face broke up, so it may split as it lands. Its state is only the lowest that stayed whole.", "On a rigid slab the saddle has no imaginary mode, so its lowest one is left out of the rates."]}, "run_times": ["a search for a fragment's layers with the learned potential PET-MAD (92 atoms): 2,304 s on 16 vCPUs (AMD EPYC).", "anneals by molecular dynamics, and relaxations with a learned potential, and not DFT (76 atoms): 90 s on one shared H100.", "relaxations with a learned potential, and not DFT (76 atoms): 2 s on one shared H100.", "rev-vdW-DF2 relaxation of a slab in our DFT code, 4 runs (76 atoms): 61 to 153 s each on 16 vCPUs (AMD EPYC).", "rev-vdW-DF2 single point on a slab in our DFT code, with a search for lower electronic states, 4 runs (76 to 93 atoms): 32 to 1,801 s each on 16 vCPUs (AMD EPYC, Intel Xeon).", "a search for a fragment's poses with the learned potential PET-MAD (81 atoms): 1,030 s on 16 vCPUs (AMD EPYC).", "a search for a step's saddles with the learned potential PET-MAD, 2 runs (81 to 93 atoms): 475 to 1,123 s each on 16 vCPUs (AMD EPYC).", "a search for a fragment's poses among spectators with the learned potential PET-MAD (93 atoms): 1,287 s on 16 vCPUs (AMD EPYC).", "rev-vdW-DF2 search for a saddle and its ends in our DFT code, with the learned potential PET-MAD choosing the steps (93 atoms): 497 s on 16 vCPUs (AMD EPYC).", "r²SCAN+rVV10 single point on a slab in our DFT code, with a search for lower electronic states, 2 runs (76 to 93 atoms): 95 to 130 s each on 16 vCPUs (AMD EPYC).", "optB88-vdW single point on a slab in our DFT code, with a search for lower electronic states, 2 runs (76 to 93 atoms): 77 to 195 s each on 16 vCPUs (Intel Xeon).", "RPBE single point on a slab in our DFT code, with a search for lower electronic states, 2 runs (76 to 93 atoms): 26 to 78 s each on 16 vCPUs (AMD EPYC, Intel Xeon).", "rev-vdW-DF2 force constants of an adsorbate by finite differences in our DFT code, 3 runs (93 atoms): 259 to 1,593 s each on 16 vCPUs (AMD EPYC, Intel Xeon)."]}